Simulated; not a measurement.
{"material": "amorphous SiO₂/largely crystalline HfO₂ with an oxide layer of 75% Pb and 25% Ta", "family": "dipole layers between amorphous silica and largely crystalline hafnia", "design": {"dopant": "Pb", "codopant": "Ta", "share": 25}, "added_cations_1e14_per_cm2": {"Pb": 5.44, "Ta": 1.81}, "method": "Learned potentials made this structure. NEP89 quenched the two films, and PET-MAD relaxed them, and then, with every mass set to 25 u, melted the middle of the stack at 5000 K, held it at 3200 K for 4.5 ps, cooled it to 1400 K in 9 ps and then to 100 K, and relaxed it. r²SCAN in our DFT code at 500 eV (PAW, Γ point, dipole correction) then relaxed it for up to 12 steps, towards 0.12 eV/Å. Atoms tagged 0 stayed where the potentials put them, and those tagged 2 moved as one body. The undoped stacks' and crystalline oxides' values were calculated beforehand in our DFT code, with the same PAW files. A threshold shift is the vacuum step of a blank, which is the same stack with a layer of HfO₂, less this stack's.", "check_against_measurements": {"summary": "This method missed its check against measured shifts twice. At first, against the stack with no layer, only three of La, Al, Y, Mg and Sc had the right sign, where four were asked. The blank was brought in after that, and Ti, Ta, Sr and three lanthanides were tried, the last with Y standing in for them in the melt. Differences between layers were then 0.32 V off (root mean square), where 0.25 was allowed and predicting no change gives 0.44. Against the blank, ten of the 11 shifts were too negative, and two of the three measured as positive weren't reproduced. The most negative shift was about twice the largest reported for it, and for the four new elements with negative measured shifts, differences were no better than predicting none. So the check supports a large change's direction, and not its size. Most measured doses are unknown, and two values are inferred from abstracts. The other elements, and the gap, thickness and energy, are unchecked.", "properties": {"threshold shift": {"bar": "missed, with differences between layers 0.32 V off, where 0.25 was allowed and predicting no change gives 0.44, and two of three measured positive shifts not reproduced", "least_change_taken_as_resolved": "0.75 V"}}}, "limits": "There is no silicon channel, gate metal or fixed charge, and the layer was put at the interface by hand. The potentials have no explicit long-range electrostatics. PET-MAD's energies favour large dipoles more than r²SCAN's do, so it probably exaggerates differences between layers. The slab's free faces can set its gap. The melt's height is fixed by an assumed volume for each oxide, which the added thickness mostly repeats.", "zero_of_the_shifts": "The blank only adds HfO₂ to HfO₂, which should shift nothing, yet its vacuum step lies 0.26 ± 0.05 V from that of the stack with no layer, for an unknown cause. So the zero of these shifts is unsure by about that much, and those from the blank were mostly more negative than the measured ones.", "cells": 128, "threshold_shift_V": {"mean": -0.718, "standard_error": 0.073}, "added_thickness_angstrom": {"mean": 3.121, "standard_error": 0.026}, "slab_gap_r2SCAN_plus_HSE06_opening_eV": {"mean": 4.112, "standard_error": 0.091}, "energy_per_cation_from_crystalline_oxide_eV": {"mean": -0.377, "standard_error": 0.034}, "single_cells_shifts_V": [-1.22, -0.53, -1.69, -2.12, -2.01, 1.08, -1.49, -1.69, -1.4, 0.06, 0.79, -0.52, -1.6, -0.64, -0.39, -0.72, -1.43, -1.27, -1.82, 0.01, -0.55, -0.21, -0.9, -0.25, -0.38, 0.31, -1.82, -0.54, -1.11, -0.52, 0.01, -1.31, -1.46, -1.49, -0.46, -1.41, -0.92, -0.27, -1.0, -0.67, 0.51, 0.28, -0.43, -0.59, -0.29, 0.22, -0.19, -1.52, -1.0, -0.39, -0.31, 0.69, 0.38, -0.88, 0.31, -1.15, -0.24, 0.08, -0.01, -1.11, -1.73, -0.63, -1.35, -1.02, 0.25, -0.83, -1.05, -2.5, -1.25, -1.92, -0.4, 0.69, -0.38, -0.35, -0.59, -0.7, 1.53, -1.64, -2.59, -1.01, -1.91, -0.76, -1.02, -0.56, 0.32, -0.43, -0.66, -2.18, -0.98, 0.09, 0.03, -1.33, 0.5, 0.09, -1.29, -0.29, -1.82, 0.1, -2.45, -1.77, -0.78, -1.24, -0.73, -1.38, 1.66, -0.24, -0.82, -1.75, -0.75, -1.74, 0.19, -1.44, -1.17, -0.91, 0.83, -0.58, -1.45, 0.3, -1.12, -0.37, -0.68, -0.68, -0.37, -2.2, 0.31, -0.85, -1.17, 0.17], "report": "Means over 128 cells, each ± its standard error. Of its oxygens, 40% also bind Si and 56% Hf. Its depths have a standard deviation of 2.1 Å.\nTa: effective coordination number 4.9, with Ta–O bonds of 1.93 Å. Of its oxygens, 16% also bind Si and 65% Hf. Its depths have a standard deviation of 1.6 Å.\nAgainst the stack with no layer, Si–O–Si bridges change by −0.3 ± 0.2 a cell, and oxygens on just one Si by +0.7 ± 0.3. Against the blank, whose HfO₂ itself opens about two bridges, they change by +1.7 ± 0.2 and −3.4 ± 0.4.\nThickness added to the stack with no layer: +3.12 ± 0.03 Å. The melt was held 3.11 Å taller, by an assumed 42.9 Å³ for each added cation with its oxygen, so this thickness mostly repeats an input.\nGap of the whole slab: 4.11 ± 0.09 eV, against 5.09 in the blank. It is r²SCAN's mean of 3.27 eV, plus the 0.85 eV that HSE06 adds in 4 of the cells.\nIn r²SCAN the highest filled state lies 83% on O, 13% on Pb, with 25% in the two unmelted outer layers. In r²SCAN the lowest empty state lies 47% on Pb, 39% on O, 6% on Hf, 5% on Ta, with 9% in the two unmelted outer layers. A state's shares are as our DFT code divides it among the atoms, and another division would give other shares.\nEnergy to take in a cation from PbO (space group 129, relaxed in r²SCAN in VASP) and Ta₂O₅ (space group 15, relaxed in r²SCAN in VASP): −0.38 ± 0.03 eV. It includes what the fast quench leaves in the glass.\nr²SCAN's root mean square force on the melted atoms was 0.21 eV/Å before it relaxed them. The largest force left in a cell has a median of 0.11 eV/Å, and is at most 1.78.", "run_times": ["melt and quench of 2 cells with the learned potential PET-MAD, 64 runs (163 atoms): 2,686 to 6,185 s each on 4 vCPUs (AMD EPYC).", "r²SCAN relaxation in our DFT code, 128 runs (163 atoms): 104 to 767 s each on 16 vCPUs (AMD EPYC, Intel Xeon).", "HSE06 single point in our DFT code, 4 runs (163 atoms): 394 to 766 s each on 16 vCPUs (AMD EPYC, Intel Xeon)."]}